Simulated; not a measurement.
{"formula": "TeO3", "space_group": "C2/m", "property": "dielectric response", "method": {"name": "r²SCAN perturbation theory for the field, and r²SCAN+rVV10 finite displacements for the vibrations, at 0 K", "program": "dft", "known_error": "In our tests against measurements, in r²SCAN, electronic permittivities of main-group and closed-shell compounds were typically 4% too high (65 crystals), and static ones under 20 were 4% off (85, mostly measured at room temperature)."}, "notes": ["The indices and the reflectance, at normal incidence, hold well below the gap and above the vibrations, and the polarisability is by Clausius and Mossotti's relation. A single permittivity is a mean over directions, and the single index and the reflectance follow from the mean electronic permittivity. The principal indices are listed lowest first, and the birefringence is their spread.", "Tensors have x along a and y in the plane of a and b, and a Born tensor is that of the atom at its site's listed position, with a row for each direction of the field. An element's sites are numbered in the structure's order.", "The listed frequencies are harmonic, at Γ and transverse, with each degenerate set given once. Stability away from Γ wasn't calculated.", "The values leave out spin–orbit coupling.", "The remaining notes are on the crystal's structure and ground state.", "The gap in r²SCAN+rVV10 is typically 20 to 30% too narrow, by our tests."], "caution": "The crystal's structure or ground state is in some doubt; see the notes after the results.", "values": {"static_permittivity": 6.8, "electronic_permittivity": 3.45, "ionic_permittivity": 3.35, "refractive_index": 1.86, "principal_refractive_indices": [1.639, 1.955, 1.957], "birefringence": 0.318, "reflectance_below_the_gap": 0.09, "electronic_polarisability_Å3_per_formula_unit": 5.8, "static_permittivity_tensor": [[8.57, 0, 0], [0, 8.53, 0], [0, 0, 3.29]], "electronic_permittivity_tensor": [[3.82, 0, -0.02], [0, 3.83, 0], [-0.02, 0, 2.69]], "born_charges_e": [{"site": "Te", "mean": 4.73, "tensor": [[5.72, 0, -0.03], [0, 5.72, 0], [-0.02, 0, 2.76]]}, {"site": "O1", "mean": -1.56, "tensor": [[-1.14, 0, 0], [0, -2.67, 0], [-0.1, 0, -0.86]]}, {"site": "O2", "mean": -1.59, "tensor": [[-2.29, -0.67, 0.02], [-0.65, -1.52, -0.02], [0.06, -0.12, -0.95]]}], "infrared_active_frequencies_cm-1": [248, 322, 328, 552, 557, 586, 588, 643, 688], "permittivity_that_each_adds": [0.04, 0.82, 0.84, 0.73, 0.69, 0.03, 0.03, 0.15, 0.0], "other_optical_frequencies_cm-1": [133, 211, 218, 294, 339, 341, 534, 545, 620, 668, 692, 694], "highest_polar_longitudinal_frequency_cm-1": 726}, "structure": {"cell": {"a": 5.166, "b": 8.939, "c": 4.975, "beta": 109.62}, "sites": [["Te", "4g", 0, 0.1664, 0], ["O", "4i", 0.1961, 0, 0.2314], ["O", "8j", 0.2375, 0.1885, 0.7707]], "relaxed_in": "r²SCAN+rVV10", "starting_structure": "a calculated one from the Alexandria database"}, "ground_state": {"method": "r²SCAN+rVV10", "program": "dft", "energy_above_hull_meV_per_atom": 72, "magnetic_order": "none"}, "notes_on_the_results": {"notes": ["Light that passes straight through the layers has indices of 1.955 and 1.957, which differ by 0.002.", "For a field straight across the layers the static permittivity is 3.29. Of the 3.35 that the ions add to the mean permittivity, 0.84 comes from the vibration at 328 cm⁻¹ (kinetic energy 86% O and 14% Te), 0.82 from that at 322 cm⁻¹ (87% O and 13% Te) and 0.73 from that at 552 cm⁻¹ (86% O and 14% Te). The polar vibrations' mean frequency, weighted by what each adds and taken over inverse squares, is 397 cm⁻¹.", "The lowest optical vibration's kinetic energy is 94% Te, and the highest one's 95% O.", "The structure's symmetry forbids piezoelectricity.", "The remaining notes are on the crystal's structure and ground state.", "The crystal lies 72 meV per atom above another structure of this formula, a measured one (COD 7035629) in space group R-3c, whose strongest bonds, judged by their lengths, form a three-dimensional network."]}, "run_times": {"this_property": ["r²SCAN+rVV10 finite-difference Γ-point phonons with their ground state (8 atoms, 100 k-points): 28 s on 16 vCPUs (AMD EPYC).", "r²SCAN DFPT permittivity and Born charges with their ground state (8 atoms, 100 k-points, further k-points of its own for the field's response): 12 s on 16 vCPUs (AMD EPYC).", "Together these used 11 vCPU-minutes."]}}